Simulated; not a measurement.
{"formula": "KLiGeO3", "space_group": "Cmcm", "property": "band gap", "method": {"name": "HSE06, without phonons or spin–orbit coupling, but for the values that name the coupling", "program": "dft", "known_error": "In our tests on crystals other than halides to which it gave 4 to 6 eV, HSE06 missed 14 measured band gaps by 0.4 eV on average, nearly always too narrow, and 28 edges of absorption by as much, either way."}, "notes": ["HSE06's band edges were sought on its k-mesh, at points where the ground state's bands lie at or near their edges, and where its own levels pointed to a narrower gap. So a place that symmetry doesn't fix is usually taken from those bands, and is only rough.", "Coordinates of k are in the reciprocal axes of the conventional cell."], "structure": {"cell": {"a": 5.444, "b": 10.071, "c": 5.258}, "sites": [["K", "4c", 0, 0.2298, 0.25], ["Li", "4c", 0, 0.9199, 0.25], ["Ge", "4c", 0, 0.557, 0.25], ["O", "4c", 0, 0.7288, 0.25], ["O", "8e", 0.2742, 0, 0]], "relaxed_in": "r²SCAN", "starting_structure": "a calculated one from the Alexandria database"}, "values": {"band_gap_eV": 5.37, "gap_type": "indirect", "valence_top_at": "near k = (0.56, 0, 0)", "conduction_bottom_at": "Γ", "least_direct_gap_eV": 5.42, "least_direct_gap_at": "Γ", "band_gap_with_spin_orbit_eV": 5.38}, "ground_state": {"method": "r²SCAN", "program": "dft", "energy_above_hull_meV_per_atom": 38, "band_gap_eV": 4.25, "magnetic_order": "none"}, "notes_on_the_results": {"notes": ["The gap with spin–orbit coupling is HSE06's, plus the 0.01 eV that the coupling adds to the gap in r²SCAN on this structure."]}, "run_times": {"this_property": ["HSE06 single point with band energies (12 atoms, 36 k-points, bands at 5 k-points): 14 s on 16 vCPUs (Intel Xeon).", "r²SCAN+SOC single point with band energies (12 atoms, 72 k-points, with a search for the band edges over many further k-points): 10 s on 16 vCPUs (Intel Xeon).", "Together these used 6.4 vCPU-minutes.", "Of these, the runs added for a study of the band edges with spin–orbit coupling (methods run: r²SCAN+SOC) used 2.7 vCPU-minutes.", "A calculation may also rest on runs that weren't added for it."]}}